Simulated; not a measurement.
{"formula": "GdScO3", "space_group": "Pnma", "property": "the band gap in LAK, TASK, mTASK or HLE17, semilocal stand-ins for a hybrid", "method": {"name": "a meta-GGA made for gaps, starting from the crystal as relaxed in r²SCAN", "program": "VASP 6.6.1", "settings": {"functional": "mTASK"}, "in_general": "Each meta-GGA is self-consistent on the ground state's structure and magnetic order, without spin–orbit coupling. In our tests against measured gaps, mean errors for s–p semiconductors and wide-gap insulators were: TASK +0.1 and −0.5 eV, mTASK +0.4 and +0.5, LAK −0.2 and −2.4, HLE17 −0.3 and −1.7, and r²SCAN −0.6 and −2.5. All were low for oxides with empty d shells, and TASK averaged −0.7 in oxides and fluorides. VASP gives the levels, and our own scripts find the band edges. Any check in GPAW calls Libxc through a wrapper of our own for LAK and HLE17, and makes some of its PAW files afresh."}, "values": {"band_gap_in_mTASK_in_eV": null, "excess_of_the_least_direct_gap_over_the_band_gap_in_mTASK_in_eV": null}, "structure": {"cell": {"a": 5.75, "b": 7.944, "c": 5.479}, "sites": [["Gd", "4c", 0.0609, 0.25, 0.4819], ["Sc", "4a", 0, 0, 0], ["O", "4c", 0.4498, 0.25, 0.6221], ["O", "8d", 0.1953, 0.5638, 0.6929]], "relaxed_in": "r²SCAN", "starting_structure": "a measured one from the Crystallography Open Database"}, "notes_on_the_results": {"notes": ["Band gap in mTASK, by VASP, on the structure and in the magnetic order that r²SCAN gave: not settled, since the electrons did not reach self-consistency. VASP's last run ended with a residual of 0.0599 in the density, where under 0.02 is needed."]}, "run_times": {"this_calculation": ["VASP, mTASK ground state and band-edge search, including its r²SCAN start, with its SCF unconverged, 2 runs (20 atoms, 36 k-points, spin-polarised): 46 to 97 min each on 16 vCPUs (AMD EPYC)."]}}